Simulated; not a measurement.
{"formula": "CaLa2Ni", "space_group": "Cmcm", "property": "electric field gradients and quadrupole couplings", "method": {"name": "r²SCAN", "program": "our DFT code", "known_error": "In our tests on 74 crystals, 83 quadrupole couplings of various elements lay typically 10% from the measured ones, and within 25% four times in five, though small ones can be far off."}, "notes": ["The gradients are for atoms at rest. Vzz is the tensor's principal value of largest size. A coupling is the size of eQVzz/h, for the isotope's tabulated quadrupole moment Q (Stone, IAEA, INDC(NDS)-0833, 2021).", "The gradient at Ni is less sure than the known error says. In our repeats of gradients over 0.3 × 10²¹ V/m² that passed our other checks, our DFT code's and VASP's sizes differed by over a quarter at 17 of 48 sites of Ni and 12 of 44 of Ir, against 4% of all others."], "caution": "Some of these results are doubtful; see the notes after them.", "structure": {"cell": {"a": 5.011, "b": 12.492, "c": 7.732}, "sites": [["Ca", "4c", 0, 0.0362, 0.25], ["La", "8f", 0, 0.3396, 0.0355], ["Ni", "4c", 0, 0.7946, 0.25]], "relaxed_in": "r²SCAN", "starting_structure": "a calculated one from the Alexandria database"}, "values": {"sites": {"Ca": {"Vzz_1e21_V_per_m2": -2.03, "asymmetry": 0.64, "isotope": "43Ca", "quadrupole_coupling_size_MHz": 2.0, "highest_NQR_line_MHz": 0.411}, "La": {"Vzz_1e21_V_per_m2": 2.47, "asymmetry": 0.98, "isotope": "139La", "quadrupole_coupling_size_MHz": 12.3, "highest_NQR_line_MHz": 2.37}, "Ni": {"Vzz_1e21_V_per_m2": -2.47, "asymmetry": 0.52, "isotope": "61Ni", "quadrupole_coupling_size_MHz": 9.66, "highest_NQR_line_MHz": 5.04}}}, "ground_state": {"method": "r²SCAN", "program": "our DFT code", "energy_above_hull_meV_per_atom": 60, "magnetic_order": "none"}, "notes_on_the_results": {"notes": ["At Ca and Ni, a coarser mesh of k-points may change the gradient by up to a quarter, or by 0.04 × 10²¹ V/m² where it is small.", "Where the asymmetry is near 1, Vzz's sign and axis say little."]}, "run_times": {"this_property": ["Our DFT code, r²SCAN single point with electric field gradients, 2 runs (8 atoms): 19 s (750 k-points) and 30 s (1,764 k-points) on 16 vCPUs (AMD EPYC)."]}}